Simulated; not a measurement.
{"site": "one of the stack's own Hf–O bonds", "place": "3.0 Å into the amorphous HfO₂ from interface 1, amorphous InGa₃Zn₂O₈ under amorphous HfO₂", "stack": "amorphous HfO₂ on amorphous InGa₃Zn₂O₈", "series": ["the reactions of one bond (at Hf164–O117, one of the stack's own Hf–O bonds) in a stack of amorphous HfO₂ on amorphous InGa₃Zn₂O₈, by the reagent", "the step X–Y + H₂ → X–H + H–Y (X and Y are the bond's own atoms), at the bonds of one interface in a stack of amorphous HfO₂ on amorphous InGa₃Zn₂O₈, at interface 1, amorphous InGa₃Zn₂O₈ under amorphous HfO₂"], "model": "The clean cell has 260 atoms and is 11.0 × 11.0 Å in the plane. It repeats 14 Å of amorphous InGa₃Zn₂O₈ and 12 Å of amorphous HfO₂, with no vacuum. The periodic stack has 14 Å of amorphous InGa₃Zn₂O₈ and 12 Å of amorphous HfO₂, with two abrupt interfaces and no hydrogen. Both glasses were melted and quenched together, with walls to keep their cations from mixing, on the learned potential NEP89, and then annealed on the learned potential PET-MAD, while a restraint kept the layers from polarising along the normal. This one was chosen from 8 that r²SCAN relaxed, by their energies, gaps, built-in fields and odd coordinations. It was quenched as InGaZnO₄, and Ga then replaced half of the In, evenly in depth and on the sites with fewer neighbours. r²SCAN aged it by keeping whichever of 601 local disturbances lowered it, and relaxed its atoms and its period at a fixed area. The glass rearranged on that replacement, with atoms moving by up to 2.3 Å, so a site may have other neighbours than in the InGaZnO₄ stack. It is one model of many possible local structures.", "method": "Plane-wave PAW DFT in our DFT code, with waves that fade out about a cutoff of 510 eV and end at 561, the one k-point (¼, ¼, ¼) and 0.01 eV of Gaussian smearing. A model of springs sketched routes for this step, with its possible partners and the sides from which they meet. A learned potential followed those, and proposed 2 routes. The meta-GGA r²SCAN took a single point at each one's top, and relaxed the ends of each, with all atoms free in a fixed lattice. It ran a climbing-image nudged elastic band of five inner images on 1 of them. The screened hybrid HSE06 then relaxed that route's ends and band again. The values in the double range-separated hybrid HISS are single points on HSE06's structures. The values in r²SCAN+rVV10 and the GGA RPBE are single points on r²SCAN's structures. The periodic images of each stage's fitted dipole are removed by this study's own model of layered dielectrics. Every functional's start, top and end were solved with a search for lower electronic states. This is one step at one site of one model, and another mechanism can be lower. The energies have no vibrations, tunnelling or temperature.", "known_errors": "Against 10 measured activation energies of H₂'s reaction with dangling bonds and of the H's loss, with zero-point terms, HSE06 was 0.35 eV off on average (16% of their size). That missed our marks, but beat predicting no change between like cases. The others' mean misses were: HISS 0.36 eV (17%), r²SCAN 0.39 eV (18%). At the Si and Ge of a channel, its barriers counted from H₂ in the gas were on average 0.33 eV too low (21%), and its energies to free an H atom 0.48 eV too high (18%). Some of the measured barriers count from H₂ dissolved in the oxide, which could move that first error by 0.1 eV (6%) either way. Those are all in Si, SiGe, SiC or SiO₂, and no other material's, passivant's or step's energy was checked. In 162 cases drawn at random, a wider search from another seed found a top over 0.1 eV lower in r²SCAN for 11, by up to 1.05 eV (65% of its barrier). In 124 cases, VASP's r²SCAN barrier on the same structures differed by 0.01 eV on average (0.9%).", "notes": ["In r²SCAN another route's start, with the reactants placed otherwise, lies 0.90 eV under this one's, so the barrier from there is that much higher.", "In r²SCAN another route's end, with the products placed otherwise, lies 0.40 eV under this one's, so the barrier from there is that much higher."], "conventions": "The reaction energy is the end's less the start's. Each is this route's own local minimum, with the reactants or the products side by side, and their lowest form can lie well under it. Atoms keep their numbers in the clean stack, but for added ones and the site's own H, which follow those, and z runs across the layers. Each near atom is given in one periodic image, so a bond may cross the cell's edge. An IAO charge is an atom's charge in our DFT code's intrinsic atomic orbitals.", "bonds_in_HSE06": {"broken": ["O64–Hf173", "Hf164–O201", "Hf164–H262", "H261–H262"], "formed": ["O117–H262", "Hf164–H261", "Hf173–O201", "Hf174–H261"]}, "reverse_barrier_eV": {"HSE06": 0.33, "HISS": 0.38, "r²SCAN": 0.26, "r²SCAN+rVV10": 0.26, "RPBE": 0.27}, "eV over the neutral site alone and H₂ in the gas": {"start": {"HSE06": 1.32, "HISS": 1.27, "r²SCAN": 1.25, "r²SCAN+rVV10": 1.12, "RPBE": 1.71}, "top": {"HSE06": 1.73, "HISS": 1.72, "r²SCAN": 1.66, "r²SCAN+rVV10": 1.53, "RPBE": 2.14}, "end": {"HSE06": 1.4, "HISS": 1.34, "r²SCAN": 1.41, "r²SCAN+rVV10": 1.27, "RPBE": 1.88}}, "agreement_of_the_functionals": {"spread_of_the_barrier": "0.03 eV, or 7% of HSE06's barrier", "all_give_the_reaction_energy_one_sign": true}, "paths": {"HSE06": {"distance_along_it_angstrom": [0.0, 0.7, 1.31, 1.87, 2.46, 2.96, 3.54], "uncorrected_energy_eV": [0.0, 0.09, 0.41, 0.26, 0.18, 0.16, 0.07], "lengths_angstrom": {"O64–Hf173": [2.69, 2.58, 2.48, 2.54, 2.83, 3.03, 3.16], "O117–Hf164": [3.09, 3.3, 3.26, 3.34, 3.37, 3.39, 3.39], "O117–H262": [1.85, 1.72, 1.19, 0.99, 0.97, 0.97, 0.97], "Hf164–O201": [2.27, 2.28, 2.35, 2.38, 2.42, 2.81, 3.22], "Hf164–H261": [2.33, 2.19, 1.98, 1.95, 1.95, 1.93, 1.93], "Hf164–H262": [2.32, 2.26, 2.39, 2.63, 2.81, 2.82, 2.78], "Hf173–O201": [3.36, 3.41, 3.37, 3.26, 3.08, 2.67, 2.29], "Hf174–H261": [2.54, 2.65, 2.58, 2.24, 2.05, 2.01, 1.99], "H261–H262": [0.76, 0.77, 0.99, 1.38, 1.64, 1.69, 1.78]}}, "r²SCAN": {"distance_along_it_angstrom": [0.0, 0.41, 0.91, 1.34, 1.93, 2.57, 3.26], "uncorrected_energy_eV": [0.0, 0.03, 0.19, 0.42, 0.29, 0.25, 0.16], "lengths_angstrom": {"O64–Hf173": [2.72, 2.68, 2.62, 2.57, 2.69, 2.98, 3.15], "O117–Hf164": [3.08, 3.24, 3.35, 3.29, 3.36, 3.39, 3.39], "O117–H262": [1.86, 1.79, 1.6, 1.18, 0.99, 0.97, 0.97], "Hf164–O201": [2.29, 2.29, 2.32, 2.38, 2.42, 2.7, 3.21], "Hf164–H261": [2.33, 2.27, 2.12, 1.98, 1.95, 1.93, 1.92], "Hf164–H262": [2.32, 2.29, 2.27, 2.41, 2.67, 2.82, 2.78], "Hf173–O201": [3.34, 3.36, 3.36, 3.31, 3.16, 2.79, 2.3], "Hf174–H261": [2.53, 2.59, 2.58, 2.48, 2.14, 2.02, 1.99], "H261–H262": [0.75, 0.76, 0.78, 1.01, 1.44, 1.69, 1.79]}}}, "hydrogen's_vibrations_in_r²SCAN": {"moving_atoms_with_all_others_held": ["H261", "H262"], "harmonic_modes_per_cm": {"start": [525, 637, 793, 845, 967, 4137], "top": ["360i", 735, 971, 1467, 1588, 1813], "end": [648, 822, 927, 1020, 1741, 3530], "H₂ in the gas": [4437]}, "zero_point_energy_to_add_eV": {"barrier": {"H": -0.082, "D": -0.058}, "top_over_H₂_in_the_gas": {"H": 0.13, "D": 0.09}, "reverse_barrier": {"H": -0.131, "D": -0.093}, "reaction_energy": {"H": 0.049, "D": 0.034}}}, "electrons_in_HSE06": {"gap of amorphous InGa₃Zn₂O₈, eV": 2.86, "start": {"iao_charges": {"H261": 0.03, "H262": 0.04, "O117": -0.73, "Hf164": 1.59}}, "top": {"iao_charges": {"H261": -0.23, "H262": 0.24, "O117": -0.73, "Hf164": 1.53}, "localised orbitals over the valence edge of amorphous InGa₃Zn₂O₈": [{"eV": 0.91, "spin": "both", "filling": 1.0, "largest_shares": {"H261": 0.26, "O117": 0.21, "O198": 0.07, "H262": 0.06}}]}, "end": {"iao_charges": {"H261": -0.32, "H262": 0.37, "O117": -0.73, "Hf164": 1.49}, "localised orbitals over the valence edge of amorphous InGa₃Zn₂O₈": [{"eV": 0.82, "spin": "both", "filling": 1.0, "largest_shares": {"H261": 0.25, "O198": 0.17, "O64": 0.1, "O201": 0.09}}]}}, "ends_in_HSE06": {"start": [{"atom": "H261", "bonds_angstrom": {"H262": 0.757}}, {"atom": "H262", "bonds_angstrom": {"H261": 0.757, "Hf164": 2.319, "Hf174": 2.369}, "bond_angles_degrees": [81.5, 94.6, 99.0]}, {"atom": "O117", "bonds_angstrom": {"Hf174": 1.916, "Hf178": 1.968}, "bond_angles_degrees": [131.2]}, {"atom": "Hf164", "bonds_angstrom": {"O221": 1.94, "O248": 2.031, "O88": 2.087, "O198": 2.123, "O201": 2.27, "H262": 2.319}}], "end": [{"atom": "H261", "bonds_angstrom": {"Hf164": 1.925, "Hf174": 1.994}, "bond_angles_degrees": [134.8]}, {"atom": "H262", "bonds_angstrom": {"O117": 0.965}}, {"atom": "O117", "bonds_angstrom": {"H262": 0.965, "Hf174": 2.065, "Hf178": 2.149}, "bond_angles_degrees": [101.3, 106.3, 120.9]}, {"atom": "Hf164", "bonds_angstrom": {"H261": 1.925, "O221": 1.944, "O248": 1.985, "O198": 2.063, "O88": 2.1}}]}, "near_atoms_in_HSE06_angstrom": {"start": {"H262": [-0.59, 0.52, 0.06], "H261": [-1.28, 0.73, 0.32], "O117": [0.46, -0.89, -0.51], "Hf174": [-1.3, -1.64, -0.61], "Hf164": [-0.26, 0.11, 2.32], "O88": [1.35, -1.18, 2.0], "O73": [0.86, 2.25, 0.61], "O201": [-1.53, -1.56, 1.44], "Hf178": [2.16, -1.64, 0.14], "Zn57": [1.86, 1.83, -1.04], "O130": [-2.77, -0.35, -1.24], "O193": [3.03, 0.3, -0.03], "O84": [-2.19, 2.38, -0.59], "O198": [-1.62, 1.73, 2.12], "O257": [-1.06, -1.68, -2.73], "O85": [0.53, 2.61, -2.21], "Hf146": [-0.92, 3.3, 0.87], "O248": [1.13, 1.32, 3.16], "O113": [2.79, -1.5, -1.82], "Zn41": [-1.39, 2.45, -2.37], "O137": [1.41, -3.57, -0.28], "O210": [-1.36, -3.63, -0.84], "O221": [-1.02, -0.76, 3.88], "Hf143": [-3.91, 1.33, -0.9], "O202": [1.71, -1.01, 4.64], "O64": [-2.18, 4.26, 2.26], "Hf173": [-2.47, -4.67, 0.57]}, "top, those over 0.1 Å from the start": {"H262": [0.0, 0.0, 0.0], "H261": [-0.66, 0.56, 0.47], "O117": [0.47, -0.89, -0.63], "O73": [0.95, 2.4, 0.55], "O257": [-1.1, -1.78, -2.72], "O64": [-2.21, 4.31, 2.16], "Hf173": [-2.46, -4.75, 0.63]}, "end, those over 0.1 Å from the start": {"H262": [0.51, 0.11, -0.32], "H261": [-1.0, -0.01, 0.62], "O117": [0.63, -0.73, -0.79], "Hf164": [-0.22, 0.21, 2.36], "O88": [1.3, -1.14, 1.82], "O201": [-1.88, -2.26, 1.15], "Hf178": [2.33, -1.68, 0.12], "Zn57": [1.96, 2.0, -1.03], "O257": [-1.02, -1.58, -2.75], "O210": [-1.34, -3.59, -1.06], "O221": [-1.2, -0.84, 3.66], "O202": [1.57, -0.98, 4.49], "O64": [-2.12, 4.12, 2.46], "Hf173": [-2.4, -4.4, 0.52]}}, "run_times": ["r²SCAN relaxation in our DFT code (260 atoms): 227 s on 16 vCPUs (AMD EPYC).", "r²SCAN single point with a search for lower states in our DFT code, 4 runs (260 to 262 atoms): 201 to 259 s each on 32 vCPUs (AMD EPYC).", "sketches of the reaction's routes from a model of springs: 4 s on 2 vCPUs (AMD EPYC).", "searches for saddles and their ends with a learned potential, and not DFT (262 atoms): 43 s on one shared H100.", "r²SCAN single point in our DFT code, 2 runs (262 atoms): 63 to 68 s each on 16 vCPUs (AMD EPYC).", "r²SCAN relaxation of a reaction's end in our DFT code, 4 runs (262 atoms): 165 to 316 s each on 16 vCPUs (AMD EPYC).", "r²SCAN elastic band in our DFT code (262 atoms): 1,197 s on 32 vCPUs (AMD EPYC).", "HSE06 relaxation in our DFT code (260 atoms): 405 s on 32 vCPUs (AMD EPYC).", "HSE06 single point with a search for lower states in our DFT code (260 atoms): 1,134 s on 32 vCPUs (AMD EPYC).", "HSE06 relaxation of a reaction's end in our DFT code (262 atoms): 26 s on one H100.", "HSE06 relaxation of a reaction's end in our DFT code (262 atoms): 24 s on one H200.", "HSE06 elastic band in our DFT code (262 atoms): 131 s on one H100.", "HSE06 single point with a search for lower states in our DFT code (262 atoms): 59 s on one H200.", "HSE06 single point with a search for lower states in our DFT code, 2 runs (262 atoms): 63 to 67 s each on one H100.", "HISS single point with a search for lower states in our DFT code, 3 runs (262 atoms): 85 to 92 s each on one H100.", "HISS single point with a search for lower states in our DFT code (260 atoms): 1,857 s on 32 vCPUs (Intel Xeon).", "RPBE single point with a search for lower states in our DFT code, 4 runs (260 to 262 atoms): 119 to 140 s each on 32 vCPUs (AMD EPYC).", "r²SCAN+rVV10 single point with a search for lower states in our DFT code, 4 runs (260 to 262 atoms): 151 to 172 s each on 32 vCPUs (AMD EPYC).", "r²SCAN displacements of hydrogen in our DFT code, 3 runs (262 atoms): 646 to 710 s each on 16 vCPUs (AMD EPYC)."]}